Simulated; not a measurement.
{"formula": "AgCu2TaSe4", "space_group": "P-42m", "property": "Seebeck coefficient against doping and temperature", "of": {"carriers": "holes"}, "method": {"name": "Boltzmann equation at a constant relaxation time, on HSE06's bands with spin–orbit coupling, as our own script fitted them to its levels and r²SCAN's", "program": "The DFT code and BoltzTraP2 26.3.1", "known_error": "In our only tests with gaps over 1 eV in r²SCAN, on three oxides and TiCoSb, whose gaps reach 2.2 eV, it fell short of all 14 measured coefficients, typically by a third."}, "notes": ["BoltzTraP2 interpolated the bands from 154 k-points that symmetry leaves distinct, and misses further points near the edges by about 2 meV.", "Each mass is that of one parabolic band with as many holes and the same conductivity or Seebeck coefficient.", "The values without an axis are for grains of all orientations side by side.", "While one sign of carrier conducts, the coefficient depends on how the relaxation time changes with energy, and not on its length. The second set of values has scattering in proportion to the density of states, which in doped crystals missed measurements by more, nearly always falling short, and sometimes had the wrong sign.", "The highest power factor is sought among the dopings of 10¹⁷ to 10²¹ per cm³ that give the coefficient the carriers' own sign, and leave the Fermi level within 0.5 eV of the gap.", "Doping only moves the Fermi level in the static crystal's bands, which is crude at 10²¹ per cm³. Phonon drag and polarons are left out, and whether the crystal can be so doped or so heated isn't calculated.", "The remaining notes are on the crystal's structure and ground state.", "r²SCAN+rVV10 puts Cu's and Ag's filled d levels too high, so such a compound's gap is typically 0.6 to 1.1 eV too narrow, and can close."], "structure": {"cell": {"a": 5.651, "c": 6.056}, "sites": [["Ag", "1a", 0, 0, 0], ["Cu", "2f", 0.5, 0, 0.5], ["Ta", "1c", 0, 0, 0.5], ["Se", "4n", 0.2555, 0.2555, 0.2748]], "relaxed_in": "r²SCAN+rVV10", "starting_structure": "a calculated one, made by putting other elements into a structure from the Materials Project or the Crystallography Open Database and relaxing it with the learned potential PET-OMat"}, "values": {"net_doping_per_cm3": [1e+18, 1e+19, 1e+20, 1e+21], "seebeck_coefficient_microvolt_per_K": {"300 K": [506, 315, 155, 51], "600 K": [630, 433, 245, 96], "900 K": [694, 496, 303, 132]}, "seebeck_coefficient_with_scattering_by_density_of_states_microvolt_per_K": {"300 K": [402, 214, 84, 21], "600 K": [530, 334, 158, 40], "900 K": [602, 405, 216, 64]}, "seebeck_coefficient_by_axis_microvolt_per_K": {"a": {"300 K": [511, 320, 163, 58], "600 K": [642, 445, 257, 108], "900 K": [710, 512, 318, 148]}, "c": {"300 K": [502, 310, 147, 44], "600 K": [617, 420, 232, 79], "900 K": [676, 478, 284, 110]}}, "conductivity_over_relaxation_time_1e18_per_ohm_m_s": {"300 K": [0.038, 0.37, 3.6, 29], "600 K": [0.034, 0.34, 3.3, 28], "900 K": [0.03, 0.3, 2.9, 25]}, "conductivity_over_relaxation_time_by_axis_1e18_per_ohm_m_s": {"a": {"300 K": [0.026, 0.26, 2.6, 24], "600 K": [0.026, 0.26, 2.5, 23], "900 K": [0.024, 0.24, 2.4, 22]}, "c": {"300 K": [0.06, 0.6, 5.6, 40], "600 K": [0.051, 0.51, 4.9, 36], "900 K": [0.042, 0.41, 4.0, 30]}}, "fermi_level_below_the_valence_band_top_eV": {"300 K": [-0.08, -0.01, 0.07, 0.24], "600 K": [-0.23, -0.11, 0.02, 0.22], "900 K": [-0.41, -0.23, -0.04, 0.19]}, "conductivity_mass_in_electron_masses": {"300 K": [0.75, 0.76, 0.79, 0.96], "600 K": [0.83, 0.83, 0.85, 1.0], "900 K": [0.95, 0.95, 0.97, 1.1]}, "seebeck_mass_in_electron_masses": {"300 K": [1.1, 1.1, 1.4, 1.7], "600 K": [1.4, 1.4, 1.5, 1.7], "900 K": [1.6, 1.6, 1.6, 1.7]}, "highest_power_factor_over_relaxation_time_1e10_W_per_m_K2_s": {"300 K": 9.5, "600 K": 27, "900 K": 44}, "doping_at_that_power_factor_per_cm3": {"300 K": 3e+20, "600 K": 5e+20, "900 K": 7e+20}, "seebeck_coefficient_at_that_power_factor_microvolt_per_K": {"300 K": 102, "600 K": 134, "900 K": 155}, "gap_of_these_bands_eV": 2.27}, "ground_state": {"method": "r²SCAN+rVV10", "program": "dft", "energy_above_hull_meV_per_atom": 0, "magnetic_order": "none"}, "notes_on_the_results": {"notes": ["The bands are r²SCAN's, corrected by a fit to HSE06's own levels at 36 k-points. Near the edges the fit misses a point that is left out of it by about 6 meV, on average.", "The bands have a gap of 2.27 eV, against a gap of 1.66 eV in r²SCAN with spin–orbit coupling.", "Within 0.3 eV of their top, the valence bands have maxima at A (one valley), at A (one valley, 0.06 eV lower) and at A (one valley, 0.27 eV lower). Valleys with a barrier of under 15 meV between them count as one."]}, "run_times": {"this_property": ["r²SCAN single point, 2 runs (8 atoms): 6 s (48 k-points) and 15 s (192 k-points) on 4 vCPUs (AMD EPYC).", "r²SCAN single point with band energies, 2 runs (8 atoms, 48 k-points): 6 s (bands at 13 k-points) and 16 s (bands at 41 k-points) on 4 vCPUs (AMD EPYC).", "r²SCAN+SOC single point with band energies, 4 runs (8 atoms, 48 k-points): from 12 s (bands at 20 k-points) to 23 s (bands at 66 k-points) on 16 vCPUs (AMD EPYC), summing to 73 s.", "r²SCAN+SOC single point with band energies, 3 runs (8 atoms, 48 k-points): from 24 s (bands at 5 k-points) to 29 s (bands at 6 k-points) on 4 vCPUs (AMD EPYC), summing to 80 s.", "Gaussian-process model of a hybrid's correction to the bands, 3 runs: 1 to 2 s each on 4 vCPUs (AMD EPYC), summing to 4 s.", "HSE06+SOC single point with band energies, 2 runs (8 atoms, 3×3×3 k-mesh, light settings): 1.8 min (bands at 12 k-points) and 3.1 min (bands at 18 k-points) on 16 vCPUs (AMD EPYC).", "BoltzTraP2, band interpolation and Boltzmann transport (8 atoms, 18 bands, 154 irreducible k-points): 6 s on 4 vCPUs (AMD EPYC).", "BoltzTraP2, band interpolation and search for valleys (8 atoms, 18 bands, 154 irreducible k-points): 3 s on 4 vCPUs (AMD EPYC).", "Together these used 1.8 vCPU-hours."]}}